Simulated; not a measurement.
{"formula": "ZrTiO4", "space_group": "P1", "property": "band gap under pressure", "method": {"name": "r²SCAN, from cells of slightly less and more volume with the shape and atoms relaxed, at 0 K", "program": "dft", "known_error": "In our tests of r²SCAN on nine mostly stiff crystals without moments, the gap's dE/d ln V was on average 1.0 eV from the measured one and its dE/dP 7 meV per GPa, though a soft crystal's error per GPa can be many times that."}, "notes": ["The remaining notes are on the crystal's structure and ground state.", "In a wide-gap oxide of Ti, V, Nb, Ta, Mo or W, the gap in r²SCAN is typically 0 to 15% below the measured edge of absorption, by our tests."], "caution": "Some of these results are doubtful; see the notes after them.", "values": {"gap_slope_with_pressure_meV_per_GPa": 4.8, "gap_slope_with_log_volume_eV": -0.88, "least_direct_gap_slope_with_log_volume_eV": -0.79, "hydrostatic_bulk_modulus_GPa": 185}, "measured": ["Measured on ZrTiO4 (columbite-type (alpha-PbO2), disordered cations, Pbcn): bulk modulus 144 GPa (ceramic, 300 K, high-pressure x-ray diffraction)."], "structure": {"cell": {"a": 4.911, "b": 5.388, "c": 10.003, "alpha": 94.71, "beta": 92.35, "gamma": 91.24}, "sites": [["Zr", "1a", 0, 0, 0], ["Zr", "1a", 0.0195, 0.0175, 0.5007], ["Zr", "1a", 0.4355, 0.5023, 0.0041], ["Zr", "1a", 0.9476, 0.5771, 0.7197], ["Ti", "1a", 0.4733, 0.4774, 0.4781], ["Ti", "1a", 0.4937, 0.1166, 0.7422], ["Ti", "1a", 0.521, 0.0763, 0.2339], ["Ti", "1a", 0.9761, 0.5894, 0.2366], ["O", "1a", 0.1769, 0.6933, 0.8917], ["O", "1a", 0.177, 0.332, 0.1395], ["O", "1a", 0.2146, 0.665, 0.3951], ["O", "1a", 0.2295, 0.8802, 0.6532], ["O", "1a", 0.237, 0.3634, 0.6153], ["O", "1a", 0.2344, 0.1975, 0.8783], ["O", "1a", 0.2722, 0.8297, 0.145], ["O", "1a", 0.3112, 0.1639, 0.3842], ["O", "1a", 0.6568, 0.1758, 0.0735], ["O", "1a", 0.6657, 0.4201, 0.8334], ["O", "1a", 0.7102, 0.411, 0.3192], ["O", "1a", 0.7238, 0.2316, 0.594], ["O", "1a", 0.7392, 0.7099, 0.556], ["O", "1a", 0.7397, 0.9183, 0.8191], ["O", "1a", 0.7855, 0.6845, 0.081], ["O", "1a", 0.7993, 0.9164, 0.3145]], "relaxed_in": "r²SCAN", "starting_structure": "a calculated one from the Alexandria database"}, "ground_state": {"method": "r²SCAN", "program": "dft", "energy_above_hull_meV_per_atom": 21, "band_gap_eV": 3.19, "magnetic_order": "none"}, "notes_on_the_results": {"notes": ["With 2% less and more volume (steps of 0.02 in ln V), and the shape and atoms relaxed, the pressure changes by +3.88 and −3.53 GPa, which is a bulk modulus of 185 GPa. Each 1% of volume changes a by 0.28%, b by 0.43% and c by 0.31%, and the angles too.", "The r²SCAN gap changes by +19 meV when squeezed and by −16 meV when stretched, so dE/d ln V is −0.88 eV and dE/dP is 4.8 meV per GPa.", "The least direct gap changes by +17 meV when squeezed and by −15 meV when stretched, so its dE/d ln V is −0.79 eV and its dE/dP is 4.3 meV per GPa.", "A slope of under 1 eV in the volume is within the method's error, so even its sign is unsure.", "The remaining notes are on the crystal's structure and ground state.", "Another structure of this formula, one from Alexandria in space group P2/c, lies 17 meV per atom below the crystal."]}, "run_times": {"this_property": ["r²SCAN relaxation in a fixed cell, 11 runs (24 atoms, 150 k-points): from 47 s (4 steps) to 91 s (5 steps) on 16 vCPUs (AMD EPYC), summing to 13 min.", "r²SCAN single point with band energies, 3 runs (24 atoms, 40 k-points): from 14 s to 16 s (both of those: bands at 60 k-points) on 16 vCPUs (AMD EPYC), summing to 46 s.", "Together these used 3.7 vCPU-hours."]}}